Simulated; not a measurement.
{"formula": "Mn3Ge", "space_group": "P6_3/mmc", "property": "plasma frequency and Fermi velocity", "method": {"name": "r²SCAN", "program": "The DFT code and BoltzTraP2 26.3.1", "known_error": "In our tests on 28 metals, its plasma frequencies missed the measured ones by 13% in the median and were mostly too high, most of all in the magnets Fe and FeSn, at 1.7 and 2.6 times the measured."}, "notes": ["BoltzTraP2 interpolated the bands from 316 irreducible k-points. The sums over the Fermi surface are at 300 K, without spin–orbit coupling, averaged over magnetic domains. The plasma frequency is Drude's, unscreened. All electrons are taken to have one mean free path λ, which isn't calculated. Correlations that make electrons heavier are left out.", "These are the figures of the magnetic order that is given, and can change much with that order.", "The remaining notes are on the crystal's structure and ground state.", "A real form can lie above another if it is made at high pressure or temperature. DFT can also misrank two forms, as r²SCAN puts rutile above anatase, and hcp Co above bcc.", "r²SCAN can give a metal moments that are too large, or that the real one lacks, and can choose the wrong order.", "r²SCAN's large moments on Mn made several metals' volumes over 5% too large in our tests."], "caution": "The crystal's structure or ground state is in some doubt; see the notes after the results.", "values": {"plasma_frequency_eV": 3.01, "rms_fermi_velocity_1e5_m_per_s": 2.84, "resistivity_times_mean_free_path_1e-16_ohm_m2": 16.6, "lowest_plasma_frequency_eV": 2.95, "highest_plasma_frequency_eV": 3.11, "resistivity_times_mean_free_path_along_best_axis_1e-16_ohm_m2": 15.5, "resistivity_times_mean_free_path_along_worst_axis_1e-16_ohm_m2": 17.2, "spin_polarisation_of_current_percent": -27}, "structure": {"cell": {"a": 5.35, "c": 4.41}, "sites": [["Mn", "6h", 0.8339, 0.6678, 0.25], ["Ge", "2c", "1/3", "2/3", 0.25]], "relaxed_in": "r²SCAN", "starting_structure": "a calculated one from the Materials Project"}, "ground_state": {"method": "r²SCAN", "program": "dft", "energy_above_hull_meV_per_atom": 31, "magnetic_order": "ferrimagnetic"}, "notes_on_the_results": {"notes": ["The plasma frequency is 2.95 eV in the ab plane and 3.11 along c, with a root mean square of 3.01.", "The resistivity times λ is 17.2 × 10⁻¹⁶ Ω m² in the ab plane and 15.5 along c, with a harmonic mean of 16.6.", "The mean plasma frequency is 1.82 eV for the majority spin and 2.39 eV for the minority spin, which add in squares. In these sums the two spins have 0.21 and 0.38 states per eV and atom, with root-mean-square velocities of 2.86 and 2.82 × 10⁵ m/s. With one relaxation time, the current's spin polarisation is 27%, in favour of the minority spin.", "The remaining notes are on the crystal's structure and ground state.", "Another structure of this formula, one from the Materials Project in space group Pm-3m, lies 15 meV per atom below the crystal.", "A non-collinear magnetic order, of which none was calculated, is likely to be lower.", "In its magnetic order, a distortion strains the crystal by up to 0.6% and shifts atoms by up to 0.06 Å, which is averaged out in the structure that is given."]}, "run_times": {"this_property": ["r²SCAN single point with band energies, 3 runs (8 atoms, 1,100 k-points, spin-polarised): from 31 s (bands at 320 k-points) to 2.0 min (bands at 316 k-points) on 16 vCPUs, summing to 3.0 min.", "BoltzTraP2, band interpolation and Boltzmann transport, 2 runs (8 atoms, 13 bands): 5 s (125 irreducible k-points) and 5 s (316 irreducible k-points) on 4 vCPUs (AMD EPYC).", "Together these used 49 vCPU-minutes."]}}